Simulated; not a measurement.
{"formula": "Ca3Ni2PdPt6", "space_group": "R-3m", "property": "magnetic ground state among collinear orders", "method": {"name": "r²SCAN", "program": "dft", "known_error": "On metals of V to Ni other than oxides and halides in our tests, it told rightly whether a magnet has a net moment or is an antiferromagnet in 82 of 96, made strong magnets' net moments 14% too large on average, and gave moments to 13 of 22 that have no magnetic order. Its competing phases and elements may have used any of our builds. Put on one zero, their energies agreed within 0.13 meV per atom in nine of ten, but about one magnetic run in fifty ended in another state."}, "notes": ["The moments are spins alone, and a site's is that within a sphere whose radius is about 0.4 of its atom's shortest bond.", "The values with spin–orbit coupling rest on a further run, with no atom moved and the spins started along c. All the others leave it out.", "Plain r²SCAN's moments in the antiferromagnetic metals that we tested were about right where the measured ones are large, but 1 to 2 μB too high where those are about 2 μB or less. Plain r²SCAN also gives moments, small or large, to many metals that have no magnetic order."], "caution": "Some of these results are doubtful; see the notes after them.", "structure": {"cell": {"a": 5.357, "c": 25.433}, "sites": [["Ca", "3a", 0, 0, 0], ["Ca", "6c", 0, 0, 0.1399], ["Ni", "6c", 0, 0, 0.3329], ["Pd", "3b", 0, 0, 0.5], ["Pt", "18h", 0.1657, 0.8343, 0.2543]], "relaxed_in": "r²SCAN", "starting_structure": "a calculated one from the Open Quantum Materials Database"}, "values": {"magnetic_order": "antiferromagnetic", "kind_of_order_is_decided_in_this_method": true, "net_moment_μB_per_formula_unit": 0.0, "site_moments_μB": {"Ni": [0.65, -0.65], "Pt": [0.1, -0.1]}, "with_spin_orbit": {"sizes_of_spin_moments_μB": {"Ni": 0.63}}, "without_it_on_the_same_k_points": {"sizes_of_spin_moments_μB": {"Ni": 0.65}}, "list_of_orders": [{"order": "the ground state's order (spins opposed in none of the Ni–Ni pairs at 3.09 Å and all at 8.50 Å)", "energy_meV_per_magnetic_atom": -22}, {"order": "spins opposed in all of the Ni–Ni pairs at 3.09 Å and all at 8.50 Å", "energy_meV_per_magnetic_atom": -2.8}, {"order": "parallel spins", "energy_meV_per_magnetic_atom": 0}, {"order": "spins opposed in 1/3 of the Ni–Ni pairs at 3.09 Å and all at 8.50 Å", "energy_meV_per_magnetic_atom": 13.2}]}, "ground_state": {"method": "r²SCAN", "program": "dft", "energy_above_hull_meV_per_atom": 30}, "notes_on_the_results": {"notes": ["By their coarse meshes of k-points, the list's energies can be several meV off.", "Spins are parallel out to 8.18 Å, and opposed in all of the Ni–Ni pairs at 8.50 Å and in all at 9.00 Å. The spins form alternating (001) layers, 8.5 Å apart.", "This is the lowest state found from nine collinear starts. The list's distances and energies, per Ni, are from rougher runs with fewer k-points, on the structure relaxed from parallel spins. With the full k-points, and relaxed only where that promised a gain, this state lies 22 meV per Ni below parallel spins. Relaxing this order promised next to no gain, so its structure is the one to which the parallel start relaxed. The list leaves out further states, from +15.7 up."]}}